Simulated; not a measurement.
{"title": "Diffusion of La through NbAl₃, by Al vacancies", "series": ["Guests in NbAl₃, on the Al site", "La in intermetallic compounds, on a host atom's site"], "method": "Plane-wave PAW DFT in our DFT code, in a neutral periodic cell of the ideal crystal, of fixed size, at 0 K, with no zero-point energy or spin–orbit coupling. The learned potential PET-OMat-S 1.0 proposed starting structures, and gives none of the values. r²SCAN relaxed them with quicker settings: a 2×2×2 k-mesh, a smearing of 0.2 eV, coarser grids, larger cores for a host's late metals, and plane waves that fade out around 390 eV. r²SCAN's energies are single points at those structures, on a 6×6×5 mesh (interpolated from a coarser one) with that cutoff at 390 eV and a search for lower electronic and magnetic states, and are extrapolated from a smearing of 0.1 eV to none. PBEsol, RPBE and optB86b-vdW gave single points on the coarse mesh, with spin only where r²SCAN has moments and with those structures stretched to each one's own lattice, and take r²SCAN's correction for the mesh. As a second code, VASP repeated r²SCAN's single points on the coarse mesh, at 600 eV and with its own PAW datasets, and takes the same correction. It's left out where its run seems to have lost the guest's moment, or didn't converge.", "search": "The potential found 14 forms and tried 46 paths between them. r²SCAN then made 17 relaxations, screened the saddles that could matter by single points, and made 12 climbing-image elastic bands, from bent starts. No saddle's vibrations were calculated. The search allows one vacancy, within 5.2 Å of the guest, and at most one host atom on a wrong site, so it leaves out clusters of vacancies. This is diffusion through the perfect lattice, while in a real film grain boundaries are often much faster.", "definitions": "The migration barrier is the highest saddle of the lowest path found on which the guest can travel without end, over the defect's lowest form. The pair has to travel as a whole, so the vacancy must also get round the guest, or leave it and come back. A binding energy is positive where the two attract. The activation energies are the highest saddle over the lone guest on its site, with and without the cost of making the vacancy, and hold at low temperature while few guests are paired. But where a vacancy costs less than the binding energy, most guests on these sites are paired in equilibrium, so the one with equilibrium vacancies counts from the pair, and equals the migration barrier. Clusters aren't allowed for. A guest that prefers another sort of site has to pay that difference too. A removed host atom goes to a reservoir at either of two limits. Each is where the host meets that pure element (body-centred cubic Nb; face-centred cubic Al) or, if that comes first, where the other element's vacancies cost nothing. Each method has its own limits, which are named as in r²SCAN. These are outer bounds, which ignore antisites, the host's other compounds and any that the guest would form. A relaxation volume is by how much the defect would swell the crystal at a fixed shape (which the bulk modulus also assumes), and directions are on the conventional cell's three axes.", "known_errors": "Against measurements, the main method's activation energies with equilibrium vacancies, taken at a pure element's chemical potential or midway between the two and not at these records' narrower limits, were 51% off on average (2.25 eV, and at worst 101% too high, for Mo in MoSi₂) for 10 cases in TiC, ZrC, NbC, NiAl, MoSi₂, TiSi₂, CoSi₂ and TiN, and 9 were too high. That misses our mark for the values. The other functionals erred alike. The cell's size and the search's limits explain a part. The rest, which wasn't tested, is probably that real samples are off stoichiometry, and diffuse by clusters of defects or along boundaries. So diffusion in a real film may be many decades faster. The barrier wasn't checked apart from the other terms. In tests, a final mesh 1.6 times as dense moved 9 barriers by 0.01 eV on average (0.4% of their size, and 0.03 eV at most), and 21 vacancies' formation energies by 0.03 eV on average (1.4% of their size, and 0.13 eV at most). Cells of twice the size moved 14 barriers by 0.09 eV on average (3.0% of their size, and 0.39 eV at most), and 12 vacancies' formation energies by 0.07 eV on average (2.3% of their size, and 0.29 eV at most). VASP in our DFT code's place moved 7 barriers by 0.01 eV on average (0.3% of their size, and 0.02 eV at most), and 4 vacancies' formation energies by 0.01 eV on average (0.3% of their size, and 0.02 eV at most). The search can miss a lower path or form. Of 53 routes that a test searched again, twice as hard and with other potentials, 4 ended with a saddle or a resting form over 0.1 eV lower, and 2 with one that much higher, by up to 23% of the barrier. Binding energies are less sure in proportion. The denser mesh moved 7 of them by 0.03 eV on average (9% of their size, and 0.06 eV at most), and the larger cells moved 10 by 0.04 eV (10%, and 0.14 eV at most).", "host": {"name": "NbAl₃", "structure": "TiAl₃ type", "space_group": "I4/mmm (139)", "r²SCAN lattice constants, Å": [3.835, 3.835, 8.579], "r²SCAN bulk modulus, GPa": 136, "supercell": "108 sites, at least 11.5 Å from their images", "formation energy, eV per atom": {"r²SCAN": -0.48, "PBEsol": -0.42, "RPBE": -0.42, "optB86b-vdW": -0.42, "r²SCAN in VASP": -0.48}, "r²SCAN mean Bader charges, e": {"Nb": -0.58, "Al": 0.19}, "r²SCAN chemical potentials, in eV from the pure elements'": {"Nb-rich": {"Nb": 0.0, "Al": -0.64}, "Al-rich": {"Nb": -1.93, "Al": 0.0}}}, "values": {"migration barrier, eV": {"r²SCAN": 2.7, "PBEsol": 2.59, "RPBE": 2.55, "optB86b-vdW": 2.53, "r²SCAN in VASP": 2.69}, "vacancy's formation energy, eV": {"against pure Al": {"r²SCAN": 2.42, "PBEsol": 2.29, "RPBE": 2.06, "optB86b-vdW": 2.18, "r²SCAN in VASP": 2.44}, "Nb-rich": {"r²SCAN": 1.78, "PBEsol": 1.73, "RPBE": 1.5, "optB86b-vdW": 1.62, "r²SCAN in VASP": 1.79}, "Al-rich": {"r²SCAN": 2.42, "PBEsol": 2.29, "RPBE": 2.06, "optB86b-vdW": 2.18, "r²SCAN in VASP": 2.44}}, "activation energy with equilibrium vacancies, eV": {"Nb-rich": {"r²SCAN": 3.05, "PBEsol": 3.1, "RPBE": 2.92, "optB86b-vdW": 2.94, "r²SCAN in VASP": 3.06}, "Al-rich": {"r²SCAN": 3.7, "PBEsol": 3.67, "RPBE": 3.48, "optB86b-vdW": 3.5, "r²SCAN in VASP": 3.7}}, "binding energy of the lowest pair, eV": {"r²SCAN": 1.43, "PBEsol": 1.21, "RPBE": 1.13, "optB86b-vdW": 1.2, "r²SCAN in VASP": 1.43}, "activation energy at a fixed concentration of vacancies, eV": {"r²SCAN": 1.27, "PBEsol": 1.38, "RPBE": 1.42, "optB86b-vdW": 1.32, "r²SCAN in VASP": 1.26}, "the path's highest hop that moves the guest": {"in which": "an atom of Al moves 2.61 Å and the guest moves 1.12 Å", "its top over the lowest pair, eV": {"r²SCAN": 2.7, "PBEsol": 2.59, "RPBE": 2.55, "optB86b-vdW": 2.53, "r²SCAN in VASP": 2.69}}, "directions": "That barrier is for travel within the (0 0 1) plane or any equivalent. A vacancy that goes further than 5.2 Å from the guest wasn't tried, and might open more directions at that barrier.", "migration barrier in all three dimensions (an upper bound), eV": {"r²SCAN": 3.18, "PBEsol": 3.09, "RPBE": 2.94, "optB86b-vdW": 2.95, "r²SCAN in VASP": 3.17}, "agreement": "r²SCAN, PBEsol, RPBE and optB86b-vdW put the migration barrier from 2.53 to 2.70 eV, a spread of 6% of r²SCAN's value."}, "rates": {"about": "Each is log₁₀ of a rate in s⁻¹, as ν exp(−E/kT) with that functional's energy. ν is 5.1 THz, the frequency in a sine-shaped well of the limiting hop's r²SCAN height, length and mass. That leaves out the entropy and the number of equivalent hops, which can add two or more decades, and an error of 0.1 eV is 0.75 decades at 400 °C.", "one pair's passages over the highest saddle": {"100 °C": {"r²SCAN": -23.7, "PBEsol": -22.3, "RPBE": -21.8, "optB86b-vdW": -21.4}, "400 °C": {"r²SCAN": -7.5, "PBEsol": -6.7, "RPBE": -6.4, "optB86b-vdW": -6.2}, "800 °C": {"r²SCAN": 0.0, "PBEsol": 0.6, "RPBE": 0.7, "optB86b-vdW": 0.8}}}, "the lowest form, in r²SCAN": {"form": "The guest lies off the sites, 1.35 Å from the nearest. Empty sites: Al (1.4 Å from the guest), Al (1.4 Å from the guest).", "guest's nearest atoms' distances, Å": {"Nb": [2.7, 2.7], "Al": [2.92, 2.93, 3.07, 3.07, 3.08, 3.08]}, "guest's Bader charge, e": 0.75, "guest's Bader volume, Å³": 21.5, "guest's moment, μB": 0.0, "relaxation volume, Å³": 11.8, "atoms around the guest (x y z from it, Å)": "Nb 1.02 -1.02 2.28; Nb -1.02 1.02 -2.28; Al -0.98 0.97 2.58; Al 0.97 -0.98 -2.58; Al -0.97 2.92 0.00; Al 2.92 -0.97 0.00; Al -2.92 0.96 0.00; Al 0.96 -2.92 0.00"}, "the highest saddle, in r²SCAN": {"on a hop in which": "an atom of Al moves 2.61 Å and the guest moves 1.12 Å", "guest's nearest atoms' distances, Å": {"Nb": [2.69, 2.7, 3.01, 3.46], "Al": [2.82, 2.82, 3.04, 3.08, 3.09, 3.09, 3.24, 3.24, 3.39]}, "guest's moment, μB": 0.0, "relaxation volume, Å³": 15.9, "atoms around the guest (x y z from it, Å)": "Nb 0.42 -2.03 1.72; Nb 0.42 2.04 1.72; Al -1.72 -2.17 -0.51; Al -1.71 2.18 -0.51; Nb -1.56 0.00 -2.58; Al -1.04 0.00 2.85; Al 2.30 0.01 2.04; Al 2.35 -1.95 -0.46; Al 2.35 1.95 -0.45; Al 0.38 -1.93 -2.58; Al 0.38 1.94 -2.57; Al -3.37 0.01 -0.39; Nb 2.31 0.00 -2.57"}, "path": {"about": "Energies here are r²SCAN's with the quicker settings, over form A, which is the lowest with the final ones. These hops can be repeated without end, and each round advances the guest by 2.71 Å along [1 1 0] on average.", "forms": {"A": {"energy, eV": 0.0, "form": "The guest lies off the sites, 1.35 Å from the nearest. Empty sites: Al (1.4 Å from the guest), Al (1.4 Å from the guest)."}, "B": {"energy, eV": 0.8, "form": "The guest lies off the sites, 1.17 Å from the nearest. Empty sites: Al (1.2 Å from the guest), Al (1.7 Å from the guest)."}, "C": {"energy, eV": 1.02, "form": "The guest is on a site of Al, 0.66 Å from its centre. Empty site: Al (2.3 Å from the guest)."}, "D": {"energy, eV": 1.26, "form": "The guest is on a site of Al, 0.03 Å from its centre. Empty site: Al (5.0 Å from the guest)."}, "E": {"energy, eV": 2.62, "form": "The guest is on a site of Al, 0.34 Å from its centre. Empty site: Al (4.0 Å from the guest)."}}, "hops": [{"from": "B", "to": "C", "in which": "the guest moves 1.09 Å", "top, eV": 1.06}, {"from": "C", "to": "D", "in which": "an atom of Al moves 2.67 Å", "top, eV": 1.99}, {"from": "D", "to": "C", "in which": "an atom of Al moves 2.67 Å", "top, eV": 1.99}, {"from": "C", "to": "B", "in which": "the guest moves 1.09 Å", "top, eV": 1.06}, {"from": "B", "to": "E", "in which": "an atom of Al moves 2.35 Å", "top, eV": 2.73}, {"from": "E", "to": "B", "in which": "an atom of Al moves 2.61 Å and the guest moves 1.12 Å", "top, eV": 2.73}]}, "run_times": ["r²SCAN relaxation of the perfect supercell, in our DFT code (108 atoms): 38 s on 16 vCPUs (AMD EPYC).", "r²SCAN single points at the full cutoff, on the fine mesh with a search for lower electronic states, and on the coarse mesh, in our DFT code, 6 runs (107 to 108 atoms): 24 to 30 s each on one H100.", "single points in PBEsol, RPBE, optB86b-vdW, in our DFT code, 4 runs (107 to 108 atoms): 9 to 16 s each on one H100.", "relaxations of a reference crystal or molecule in each functional, in our DFT code, 8 runs (1 to 4 atoms): 5 to 50 s each on 8 vCPUs (AMD EPYC, Intel Xeon).", "a search for forms and paths with the learned potential PET-OMat-S 1.0, which only proposes structures (107 atoms): 538 s on 8 vCPUs (AMD EPYC).", "a stretch of the search for the lowest path, which is many r²SCAN relaxations and elastic bands, in our DFT code (107 atoms): 239 s on one H100.", "a search for single sites' forms with the learned potential PET-OMat-S 1.0, which only proposes structures, 2 runs (107 to 108 atoms): 64 to 276 s each on 4 vCPUs (AMD EPYC, Intel Xeon).", "r²SCAN relaxations of one site, in our DFT code, 2 runs (107 to 108 atoms): 128 to 137 s each on 8 vCPUs (AMD EPYC, AMD EPYC 9755)."]}